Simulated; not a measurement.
{"formula": "Sr3YPd8", "space_group": "R3m", "property": "Bader charges", "method": {"name": "r²SCAN, with Bader's analysis of the density", "program": "our DFT code", "known_error": "In our tests on over 100 crystals, our DFT code's and VASP's mean charges of an element differed by 0.01 e in the median, and by about 0.3 e at most, in perchlorates, where our DFT code's match a calculation with all the electrons."}, "notes": ["A Bader charge is not an oxidation state: in a salt it's usually smaller, and in an alloy it also counts how the atoms share the space.", "Our own script averages the atoms' charges, and gives any maximum of the density on a bond between two like atoms of a non-metal or metalloid to those atoms.", "Electrons between the atoms, as in an electride, count as an atom's unless the density has a maximum there."], "values": {"mean_charges_e": {"Sr": 1.31, "Y": 1.72, "Pd": -0.71}, "mean_basin_volumes_Å3": {"Sr": 17.6, "Y": 16.4, "Pd": 21.1}}, "structure": {"cell": {"a": 5.519, "c": 27.065}, "sites": [["Sr", "3a", 0, 0, 0], ["Sr", "3a", 0, 0, 0.1243], ["Sr", "3a", 0, 0, 0.4977], ["Y", "3a", 0, 0, 0.6234], ["Pd", "3a", 0, 0, 0.3109], ["Pd", "3a", 0, 0, 0.8115], ["Pd", "9b", 0.1653, 0.8347, 0.897], ["Pd", "9b", 0.1686, 0.8314, 0.3922]], "relaxed_in": "r²SCAN", "starting_structure": "a calculated one from the Alexandria database"}, "ground_state": {"method": "r²SCAN", "program": "our DFT code", "energy_above_hull_meV_per_atom": 52, "magnetic_order": "none"}, "run_times": {"this_property": ["Our DFT code, r²SCAN single point with Bader charges (12 atoms, 392 k-points): 38 s on 4 vCPUs (AMD EPYC)."]}}